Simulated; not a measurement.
{"formula": "C14H14Zr", "space_group": "Cc", "property": "Bader charges", "method": {"name": "r²SCAN+rVV10, with Bader's analysis of the density", "program": "our DFT code", "known_error": "In our tests on over 100 crystals, our DFT code's and VASP's mean charges of an element differed by 0.01 e in the median, and by about 0.3 e at most, in perchlorates, where our DFT code's match a calculation with all the electrons."}, "notes": ["Sites are numbered by element in the order of the structure's list, and are given only where an element's atoms differ by 0.05 e or more.", "A Bader charge is not an oxidation state: in a salt it's usually smaller, and in an alloy it also counts how the atoms share the space.", "Our own script averages the atoms' charges, and gives any maximum of the density on a bond between two like atoms of a non-metal or metalloid to those atoms.", "The remaining notes are on the crystal's structure and ground state.", "In a crystal of molecules, the gap in r²SCAN+rVV10 was typically 35 to 45% narrower than by G₀W₀ in our tests."], "structure": {"cell": {"a": 12.1, "b": 9.104, "c": 9.814, "beta": 92.13}, "sites": [["Zr", "4a", 0.0012, 0.226, -0.0021], ["C", "4a", 0.0411, 0.4822, 0.0772], ["C", "4a", 0.0523, 0.3036, 0.2418], ["C", "4a", 0.089, 0.0029, 0.085], ["C", "4a", 0.115, 0.3906, 0.1541], ["C", "4a", 0.133, 0.2991, 0.8319], ["C", "4a", 0.1514, 0.0706, 0.9848], ["C", "4a", 0.1669, 0.1705, 0.9004], ["C", "4a", 0.2954, 0.317, 0.4736], ["C", "4a", 0.3224, 0.2214, 0.3657], ["C", "4a", 0.3464, 0.454, 0.4508], ["C", "4a", 0.3886, 0.3003, 0.2755], ["C", "4a", 0.4041, 0.4438, 0.3279], ["C", "4a", 0.4328, 0.0484, 0.6185], ["C", "4a", 0.4393, 0.1601, 0.719], ["H", "4a", 0.0484, 0.0997, 0.5554], ["H", "4a", 0.0634, 0.4396, 0.5001], ["H", "4a", 0.0854, 0.223, 0.313], ["H", "4a", 0.1095, 0.2878, 0.7246], ["H", "4a", 0.1259, -0.0015, 0.1878], ["H", "4a", 0.1801, 0.3987, 0.8529], ["H", "4a", 0.2039, 0.3873, 0.1481], ["H", "4a", 0.2466, 0.2887, 0.5599], ["H", "4a", 0.297, 0.1081, 0.3544], ["H", "4a", 0.3424, 0.4504, 0.0155], ["H", "4a", 0.3575, -0.0019, 0.5781], ["H", "4a", 0.3701, 0.2078, 0.7698], ["H", "4a", 0.4222, 0.2563, 0.1836], ["H", "4a", 0.4514, 0.4703, 0.7816]], "relaxed_in": "r²SCAN+rVV10", "starting_structure": "a measured one from the Crystallography Open Database"}, "values": {"mean_charges_e": {"Zr": 1.98, "C": -0.21, "H": 0.07}, "charges_of_unlike_sites_e": {"C1": -0.19, "C2": -0.17, "C3": -0.19, "C4": -0.17, "C5": -0.18, "C6": -0.39, "C7": -0.37, "C8": -0.18, "C9": -0.18, "C10": -0.18, "C11": -0.17, "C12": -0.19, "C13": -0.18, "C14": -0.19, "H1": 0.03, "H2": 0.08, "H3": 0.07, "H4": 0.05, "H5": 0.06, "H6": 0.07, "H7": 0.08, "H8": 0.07, "H9": 0.08, "H10": 0.07, "H11": 0.08, "H12": 0.08, "H13": 0.07, "H14": 0.08}, "mean_basin_volumes_Å3": {"Zr": 12.8, "C": 11.5, "H": 6.5}}, "ground_state": {"method": "r²SCAN+rVV10", "program": "our DFT code", "energy_above_hull_meV_per_atom": 211, "magnetic_order": "none"}, "run_times": {"this_property": ["Our DFT code, r²SCAN+rVV10 single point with Bader charges (58 atoms, 72 k-points): 42 s on 16 vCPUs (AMD EPYC)."]}}